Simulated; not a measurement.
{"formula": "MgAu6Ge", "space_group": "I4/mmm", "property": "electric field gradients and quadrupole couplings", "method": {"name": "r²SCAN", "program": "dft", "known_error": "These runs use's own PAW data, which differ from the ground state's."}, "notes": ["The gradients are for atoms at rest. Vzz is the tensor's principal value of largest size. A coupling is the size of eQVzz/h, for the isotope's tabulated quadrupole moment Q (Stone, IAEA, INDC(NDS)-0833, 2021). A site's number counts its element's sites in the structure's order.", "Spin–orbit coupling is left out, which can move the gradients at and beside Au. In our tests it moved some heavy elements' by next to nothing, and Bi's in Bi₂Se₃ by over half."], "caution": "Some of these results are doubtful; see the notes after them.", "structure": {"cell": {"a": 4.983, "c": 11.474}, "sites": [["Mg", "2a", 0, 0, 0], ["Au", "4e", 0, 0, 0.2464], ["Au", "8g", 0, 0.5, 0.123], ["Ge", "2b", 0, 0, 0.5]], "relaxed_in": "r²SCAN", "starting_structure": "a calculated one from the Alexandria database"}, "values": {"sites": {"Mg": {"Vzz_1e21_V_per_m2": -0.85, "asymmetry": 0.0, "isotope": "25Mg", "quadrupole_coupling_size_MHz": 4.1, "highest_NQR_line_MHz": 1.23}, "Au1": {"Vzz_1e21_V_per_m2": 2.49, "asymmetry": 0.07, "Vzz_axis": "along c (along its bonds to Ge and Mg)", "isotope": "197Au", "quadrupole_coupling_size_MHz": 32.9, "highest_NQR_line_MHz": 16.5}, "Au2": {"Vzz_1e21_V_per_m2": -15.2, "asymmetry": 0.06, "Vzz_axis": "along c (towards a neighbouring Au)", "isotope": "197Au", "quadrupole_coupling_size_MHz": 201, "highest_NQR_line_MHz": 101}, "Ge": {"Vzz_1e21_V_per_m2": -3.31, "asymmetry": 0.0, "isotope": "73Ge", "quadrupole_coupling_size_MHz": 15.7, "highest_NQR_line_MHz": 2.61}}}, "ground_state": {"method": "r²SCAN", "program": "dft", "energy_above_hull_meV_per_atom": 92, "magnetic_order": "none"}, "notes_on_the_results": {"notes": ["At Au1, a coarser mesh of k-points changes the gradient by 10%.", "By Löwdin's projections in the DFT code, Au1's d orbitals hold 9.78 electrons, and dxy + dx²−y² − (dxz + dyz)/2 − dz² is +0.02, with z along the axis of Vzz; Au2's d orbitals hold 9.74 electrons, and dxy + dx²−y² − (dxz + dyz)/2 − dz² is +0.01, with z along the axis of Vzz. These counts move charge from anions to cations, so they compare only between sites with like neighbours, and to about 0.03 electron. A positive imbalance makes Vzz more positive, but uneven p orbitals, which aren't counted, often outweigh it.", "The gradient at Au1 and Au2 is less sure than the known error says. Those of linear gold(I) were 11 to 38% too small, and those of square-planar gold(III) up to 1.9 mm/s off, most of all where the measured one is near zero.", "At Mg and Ge, a coarser mesh of k-points may change the gradient by up to a quarter, or by 0.04 × 10²¹ V/m² where it is small.", "The remaining notes are on the crystal's structure and ground state.", "The crystal's relaxation began in space group Fmmm with 8 atoms in the primitive cell, and ended within 0.03 Å of the higher symmetry of space group I4/mmm."]}, "run_times": {"this_property": ["r²SCAN single point with electric field gradients (8 atoms, 2,880 k-points): 3.3 min on 4 vCPUs (Intel Xeon).", "r²SCAN single point with electric field gradients on a coarser k-mesh as a check (8 atoms, 1,440 k-points): 39 s on 4 vCPUs (Intel Xeon).", "r²SCAN single point (8 atoms, 600 k-points): 35 s on 4 vCPUs (AMD EPYC).", "Together these used 18 vCPU-minutes."]}}